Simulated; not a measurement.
{"formula": "C15H12Br2O3", "space_group": "P-1", "property": "spin–orbit splittings at the band edges", "method": {"name": "r²SCAN with spin–orbit coupling", "program": "dft", "known_error": "In our tests on 11 semiconductors with no atom heavier than tellurium, r²SCAN's split-off energies were typically 5% under the measured ones (in Carrier and Wei, arXiv:cond-mat/0403409), while its gaps are usually too narrow, and its spin splittings have had only one test against measurement (Sakano et al., arXiv:1205.3005)."}, "notes": ["The bands, and so the gap, were made self-consistent with spin–orbit coupling, with no atom moved.", "The crystal has an inversion, which with time reversal keeps every level twofold, so no band's spins are split.", "Coordinates of k are in the reciprocal axes of the conventional cell.", "The remaining notes are on the crystal's structure and ground state.", "In a crystal of molecules, the gap in r²SCAN+rVV10 was typically 35 to 45% narrower than by G₀W₀ in our tests."], "values": {"r²SCAN_gap_without_the_coupling_eV": 2.95, "r²SCAN_gap_with_the_coupling_eV": 2.95, "valence_top_at": "near k = (0.46, −0.12, 0)", "conduction_bottom_at": "near k = (0.33, −0.17, 0.08)", "valence_spin_splitting_meV": 0, "valence_spin_splitting_coefficient_α_eV_Å": 0, "conduction_spin_splitting_meV": 0, "conduction_spin_splitting_coefficient_α_eV_Å": 0}, "structure": {"cell": {"a": 7.003, "b": 9.941, "c": 10.578, "alpha": 84.81, "beta": 82.04, "gamma": 70.24}, "sites": [["C", "2i", 0.0706, 0.3641, 0.3375], ["C", "2i", 0.0834, 0.2365, 0.4044], ["C", "2i", 0.182, 0.1285, 0.7892], ["C", "2i", 0.1823, 0.4493, 0.3656], ["C", "2i", 0.1915, 0.0983, 0.9191], ["C", "2i", 0.2065, 0.1901, 0.5041], ["C", "2i", 0.2163, 0.0271, 0.1792], ["C", "2i", 0.2335, 0.0454, 0.5646], ["C", "2i", 0.2588, 0.0198, 0.7021], ["C", "2i", 0.2842, 0.958, 0.965], ["C", "2i", 0.2984, 0.6477, 0.311], ["C", "2i", 0.3006, 0.4041, 0.4672], ["C", "2i", 0.3113, 0.2768, 0.536], ["C", "2i", 0.3497, 0.8787, 0.7479], ["C", "2i", 0.3644, 0.8495, 0.8765], ["H", "2i", -0.0048, 0.1721, 0.3831], ["H", "2i", 0.0518, 0.0737, 0.1757], ["H", "2i", 0.1085, 0.238, 0.7565], ["H", "2i", 0.1279, 0.1842, 0.9846], ["H", "2i", 0.2478, 0.9743, 0.2724], ["H", "2i", 0.2573, 0.696, 0.4041], ["H", "2i", 0.2861, 0.111, 0.161], ["H", "2i", 0.2763, 0.7305, 0.2348], ["H", "2i", 0.3825, 0.47, 0.4933], ["H", "2i", 0.4091, 0.7938, 0.6811], ["H", "2i", 0.4083, 0.2421, 0.6122], ["H", "2i", 0.4577, 0.5777, 0.3008], ["O", "2i", 0.1671, 0.5694, 0.2932], ["O", "2i", 0.2347, 0.9477, 0.5005], ["O", "2i", 0.3041, 0.9187, 0.0881], ["Br", "2i", 0.1006, 0.5731, 0.7951], ["Br", "2i", 0.5013, 0.6608, 0.9373]], "relaxed_in": "r²SCAN+rVV10", "starting_structure": "a measured one from the Crystallography Open Database"}, "ground_state": {"method": "r²SCAN+rVV10", "program": "dft", "energy_above_hull_meV_per_atom": 256, "magnetic_order": "none"}, "notes_on_the_results": {"notes": ["Without the coupling, neither edge is a threefold level that lies clear of the other bands, so no split-off energy is given."]}, "run_times": {"this_property": ["r²SCAN single point, 2 runs (64 atoms): 13 s (18 k-points) and 22 s (60 k-points) on 16 vCPUs.", "r²SCAN single point with band energies, 3 runs (64 atoms, 18 k-points): from 9 s (bands at 15 k-points) to 21 s (bands at 96 k-points) on 16 vCPUs (AMD EPYC), summing to 43 s.", "r²SCAN+SOC single point with band energies (64 atoms, 18 k-points, with a search for the band edges over many further k-points): 36 s on 16 vCPUs (AMD EPYC).", "Together these used 30 vCPU-minutes."]}}